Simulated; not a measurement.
{"formula": "La6Al2GeS14", "space_group": "P3", "property": "refractive index and optical absorption", "method": {"name": "r²SCAN by independent particles, moved to HSE06's gap, without excitons, local fields, phonons or spin–orbit coupling", "program": "dft", "known_error": "In our tests on 54 crystals with direct gaps over 1.2 eV, it missed the refractive index measured below the gap by 3% on average, while Abbe numbers were about a quarter too high, and absorption near the edge was often only half the measured."}, "notes": ["r²SCAN misplaces the f levels of La, so the transitions from or to them are unreliable.", "The onsets share the error of HSE06's gap. In our tests on 150 semiconductors to which it gave 1 to 4 eV, HSE06 missed the measured gap by 0.3 eV on average, and was up to about 1 eV too narrow in ionic ones.", "The remaining notes are on the crystal's structure and ground state.", "The gap in r²SCAN is typically 20 to 30% too narrow, by our tests."], "structure": {"cell": {"a": 10.289, "c": 5.936}, "sites": [["La", "3d", 0.102, 0.2993, 0], ["La", "3d", 0.4598, 0.4321, 0.5129], ["Al", "1a", 0, 0, 0.586], ["Al", "1b", "1/3", "2/3", 0.7409], ["Ge", "1c", "2/3", "1/3", 0.0893], ["S", "1a", 0, 0, 0.2146], ["S", "1c", "2/3", "1/3", 0.7216], ["S", "3d", 0.1026, 0.5805, 0.9676], ["S", "3d", 0.1825, 0.4351, 0.512], ["S", "3d", 0.231, 0.1462, 0.7311], ["S", "3d", 0.4407, 0.1857, 0.2361]], "relaxed_in": "r²SCAN", "starting_structure": "a guess, made by putting other elements into another crystal's structure, and relaxing or resizing it with learned potentials"}, "values": {"refractive_index_at_long_wavelengths": 2.48, "electronic_permittivity": 6.17, "refractive_index_at_589_nm": 2.63, "refractive_index_at_589_nm_by_polarisation": {"across c": 2.64, "along c": 2.59}, "birefringence_at_long_wavelengths": 0.042, "birefringence_at_589_nm": 0.047, "abbe_number": 14, "onset_of_direct_absorption_at_1_per_μm_eV": 3.3, "onset_above_band_gap_eV": 0.35, "onset_of_direct_absorption_at_10_per_μm_eV": 3.8, "direct_absorption_at_589_nm_per_μm": 0, "efficiency_of_an_ideal_solar_cell_0.5_μm_thick_by_direct_absorption_percent": 2.2}, "ground_state": {"method": "r²SCAN", "program": "dft", "energy_above_hull_meV_per_atom": 1, "magnetic_order": "none"}, "notes_on_the_results": {"notes": ["Every transition is moved up by 0.52 eV, which makes the least direct gap 3.14 eV, as in HSE06. The band gap in HSE06 is 2.95 eV, and without phonons nothing is absorbed between the two.", "The transition across r²SCAN's least direct gap, at K, is weak: its Kane energy 2|p|²/m is 0.03 eV, as a mean over polarisations (0.00 across c and 0.10 along c). The first transition at that point whose mean Kane energy is 1 eV or more lies 0.78 eV higher.", "The polarisations' onsets lie close together: their spread, from where one reaches 1 per μm to where all do, is 0.02 eV.", "Up to 10 eV, the mean ε₂, smoothed, has a peak of 10 at 6.6 eV.", "Sunlight (AM1.5G) offers 2.1 mA/cm² above the band gap of 2.95 eV, of which a film 500 nm thick on a mirror, with no reflection at its front, absorbs 0.9 by direct transitions. With only the radiative loss of a perfect absorber with that gap, a film's efficiency would be 2.2%."]}, "run_times": {"this_property": ["HSE06 single point with band energies (23 atoms, 24 k-points, bands at 2 k-points): 73 s on 16 vCPUs (AMD EPYC).", "r²SCAN single point with independent-particle optics, 2 runs (23 atoms, 36 k-points): 60 s (1 k-point for the optics, 117 empty bands) and 18 min (172 empty bands) on 4 vCPUs (AMD EPYC).", "Together these used 96 vCPU-minutes."]}}